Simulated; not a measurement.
{"formula": "Mn3(AsO4)2", "space_group": "P2_1/c", "property": "infrared spectrum", "method": {"name": "r²SCAN+U (U = 1.7 eV on Mn), from the harmonic vibrations at Γ and the Born charges, with those charges from Berry phases, and with the electronic permittivity in HSE06", "program": "dft", "known_error": "In our tests of r²SCAN on 200 measured infrared and Raman lines of 41 crystals, half of the frequencies were within 1.6% and nine in ten within 7%, soft ones worst, but no intensity was compared with a measurement; none of those tests was on a magnet."}, "notes": ["In our tests HSE06's electronic permittivity was 5% below the measured one in MnO, and 7 to 25% below PBEsol+U's in four oxides.", "By symmetry, the optical modes are 18Ag + 18Bg, seen in Raman spectra alone; and 20Au + 19Bu, seen in infrared spectra alone.", "Only a few kinds of bond are examined in naming a mode's motion, so it may also stretch others.", "The lines are at their harmonic, transverse frequencies. Stability away from Γ wasn't calculated. Intensities are areas, averaged over directions and for a mole of the formula as it's written. A relative one has the largest as 100, and is null where symmetry forbids the line. Brackets give the direction of the field that is absorbed. Only the main shares of the kinetic energy are given.", "The remaining notes are on the crystal's structure and ground state.", "In our tests on oxides of divalent Mn or Ni, the gap in r²SCAN with a U was mostly too narrow, by up to 1.8 eV.", "r²SCAN+U can choose the wrong magnetic order, or give one to a crystal that really has none."], "caution": "The crystal's structure or ground state is in some doubt; see the notes after the results.", "structure": {"cell": {"a": 5.458, "b": 6.85, "c": 10.127, "beta": 115.96}, "sites": [["Mn", "2a", 0, 0, 0], ["Mn", "4e", 0.2745, 0.1477, 0.3773], ["As", "4e", 0.3476, 0.6582, 0.3052], ["O", "4e", 0.1174, 0.6997, 0.1302], ["O", "4e", 0.232, 0.0322, 0.8688], ["O", "4e", 0.3383, 0.1188, 0.1862], ["O", "4e", 0.3782, 0.6528, 0.9187]], "relaxed_in": "r²SCAN+U (U = 1.7 eV on Mn)", "starting_structure": "a measured one from the Crystallography Open Database"}, "values": {"infrared_active_lines": 39, "strongest_line_cm-1": 791, "its_intensity_km_per_mol": 999, "total_intensity_km_per_mol": 6980, "highest_polar_longitudinal_frequency_cm-1": 884, "lines": [{"frequency_cm-1": 47, "symmetry": "Bu (⊥ b)", "relative_intensity": 5, "raman_active": false, "kinetic_energy": "Mn 49%, O 39%"}, {"frequency_cm-1": 74, "symmetry": "Au (∥ b)", "relative_intensity": 5, "raman_active": false, "kinetic_energy": "Mn 83%"}, {"frequency_cm-1": 75, "symmetry": "Bu (⊥ b)", "relative_intensity": 2, "raman_active": false, "kinetic_energy": "Mn 79%, O 21%"}, {"frequency_cm-1": 84, "symmetry": "Bg", "relative_intensity": null, "raman_active": true, "kinetic_energy": "Mn 46%, As 28%, O 26%"}, {"frequency_cm-1": 84, "symmetry": "Au (∥ b)", "relative_intensity": 3, "raman_active": false, "kinetic_energy": "O 47%, Mn 30%, As 23%"}, {"frequency_cm-1": 86, "symmetry": "Ag", "relative_intensity": null, "raman_active": true, "kinetic_energy": "Mn 47%, As 32%, O 21%"}, {"frequency_cm-1": 102, "symmetry": "Au (∥ b)", "relative_intensity": 3, "raman_active": false, "kinetic_energy": "Mn 64%, O 26%"}, {"frequency_cm-1": 108, "symmetry": "Ag", "relative_intensity": null, "raman_active": true, "kinetic_energy": "O 36%, As 35%, Mn 29%", "motion": "shifts AsO₄ groups"}, {"frequency_cm-1": 111, "symmetry": "Bg", "relative_intensity": null, "raman_active": true, "kinetic_energy": "O 54%, Mn 24%, As 23%"}, {"frequency_cm-1": 120, "symmetry": "Bg", "relative_intensity": null, "raman_active": true, "kinetic_energy": "O 54%, Mn 25%, As 22%"}, {"frequency_cm-1": 122, "symmetry": "Bu (⊥ b)", "relative_intensity": 8, "raman_active": false, "kinetic_energy": "O 45%, Mn 29%, As 26%"}, {"frequency_cm-1": 124, "symmetry": "Ag", "relative_intensity": null, "raman_active": true, "kinetic_energy": "As 45%, O 32%, Mn 23%", "motion": "shifts AsO₄ groups"}, {"frequency_cm-1": 136, "symmetry": "Au (∥ b)", "relative_intensity": 1, "raman_active": false, "kinetic_energy": "Mn 48%, As 29%, O 23%"}, {"frequency_cm-1": 137, "symmetry": "Bu (⊥ b)", "relative_intensity": 11, "raman_active": false, "kinetic_energy": "O 68%, Mn 26%", "motion": "turns AsO₄ groups"}, {"frequency_cm-1": 161, "symmetry": "Au (∥ b)", "relative_intensity": 0, "raman_active": false, "kinetic_energy": "Mn 86%"}, {"frequency_cm-1": 166, "symmetry": "Ag", "relative_intensity": null, "raman_active": true, "kinetic_energy": "O 42%, Mn 39%, As 19%"}, {"frequency_cm-1": 171, "symmetry": "Bg", "relative_intensity": null, "raman_active": true, "kinetic_energy": "As 39%, O 39%, Mn 22%"}, {"frequency_cm-1": 180, "symmetry": "Au (∥ b)", "relative_intensity": 4, "raman_active": false, "kinetic_energy": "O 65%, As 23%"}, {"frequency_cm-1": 182, "symmetry": "Bg", "relative_intensity": null, "raman_active": true, "kinetic_energy": "O 43%, Mn 41%, As 16%"}, {"frequency_cm-1": 183, "symmetry": "Ag", "relative_intensity": null, "raman_active": true, "kinetic_energy": "O 53%, Mn 40%"}, {"frequency_cm-1": 189, "symmetry": "Bu (⊥ b)", "relative_intensity": 0, "raman_active": false, "kinetic_energy": "Mn 78%"}, {"frequency_cm-1": 201, "symmetry": "Bu (⊥ b)", "relative_intensity": 8, "raman_active": false, "kinetic_energy": "Mn 79%, O 20%"}, {"frequency_cm-1": 206, "symmetry": "Bg", "relative_intensity": null, "raman_active": true, "kinetic_energy": "O 42%, Mn 33%, As 24%"}, {"frequency_cm-1": 213, "symmetry": "Au (∥ b)", "relative_intensity": 35, "raman_active": false, "kinetic_energy": "Mn 69%, O 22%"}, {"frequency_cm-1": 214, "symmetry": "Bu (⊥ b)", "relative_intensity": 21, "raman_active": false, "kinetic_energy": "Mn 57%, O 23%, As 19%"}, {"frequency_cm-1": 217, "symmetry": "Ag", "relative_intensity": null, "raman_active": true, "kinetic_energy": "O 44%, Mn 40%, As 16%"}, {"frequency_cm-1": 223, "symmetry": "Au (∥ b)", "relative_intensity": 0, "raman_active": false, "kinetic_energy": "O 60%, Mn 28%"}, {"frequency_cm-1": 225, "symmetry": "Bg", "relative_intensity": null, "raman_active": true, "kinetic_energy": "O 40%, Mn 37%, As 23%"}, {"frequency_cm-1": 245, "symmetry": "Bu (⊥ b)", "relative_intensity": 10, "raman_active": false, "kinetic_energy": "Mn 51%, O 34%, As 15%", "motion": "stretches Mn–O"}, {"frequency_cm-1": 249, "symmetry": "Au (∥ b)", "relative_intensity": 3, "raman_active": false, "kinetic_energy": "O 49%, Mn 42%", "motion": "stretches Mn–O"}, {"frequency_cm-1": 250, "symmetry": "Ag", "relative_intensity": null, "raman_active": true, "kinetic_energy": "O 63%, Mn 31%", "motion": "stretches Mn–O"}, {"frequency_cm-1": 262, "symmetry": "Au (∥ b)", "relative_intensity": 2, "raman_active": false, "kinetic_energy": "Mn 49%, O 36%"}, {"frequency_cm-1": 262, "symmetry": "Ag", "relative_intensity": null, "raman_active": true, "kinetic_energy": "O 80%", "motion": "turns AsO₄ groups"}, {"frequency_cm-1": 275, "symmetry": "Bu (⊥ b)", "relative_intensity": 17, "raman_active": false, "kinetic_energy": "Mn 45%, O 38%, As 17%", "motion": "stretches Mn–O"}, {"frequency_cm-1": 277, "symmetry": "Bg", "relative_intensity": null, "raman_active": true, "kinetic_energy": "Mn 47%, O 40%", "motion": "stretches Mn–O"}, {"frequency_cm-1": 284, "symmetry": "Au (∥ b)", "relative_intensity": 5, "raman_active": false, "kinetic_energy": "O 88%", "motion": "bends AsO₄ groups"}, {"frequency_cm-1": 307, "symmetry": "Bu (⊥ b)", "relative_intensity": 2, "raman_active": false, "kinetic_energy": "O 79%", "motion": "stretches Mn–O"}, {"frequency_cm-1": 314, "symmetry": "Ag", "relative_intensity": null, "raman_active": true, "kinetic_energy": "O 73%, Mn 18%"}, {"frequency_cm-1": 324, "symmetry": "Bg", "relative_intensity": null, "raman_active": true, "kinetic_energy": "O 89%", "motion": "turns AsO₄ groups"}, {"frequency_cm-1": 333, "symmetry": "Au (∥ b)", "relative_intensity": 8, "raman_active": false, "kinetic_energy": "O 61%, As 20%, Mn 19%", "motion": "stretches Mn–O"}, {"frequency_cm-1": 339, "symmetry": "Bu (⊥ b)", "relative_intensity": 8, "raman_active": false, "kinetic_energy": "O 92%", "motion": "bends AsO₄ groups"}, {"frequency_cm-1": 341, "symmetry": "Ag", "relative_intensity": null, "raman_active": true, "kinetic_energy": "O 61%, As 27%", "motion": "bends AsO₄ groups"}, {"frequency_cm-1": 343, "symmetry": "Bg", "relative_intensity": null, "raman_active": true, "kinetic_energy": "O 92%", "motion": "bends AsO₄ groups"}, {"frequency_cm-1": 375, "symmetry": "Ag", "relative_intensity": null, "raman_active": true, "kinetic_energy": "O 87%", "motion": "bends AsO₄ groups"}, {"frequency_cm-1": 388, "symmetry": "Au (∥ b)", "relative_intensity": 22, "raman_active": false, "kinetic_energy": "O 80%", "motion": "bends AsO₄ groups"}, {"frequency_cm-1": 398, "symmetry": "Ag", "relative_intensity": null, "raman_active": true, "kinetic_energy": "O 90%", "motion": "bends AsO₄ groups"}, {"frequency_cm-1": 398, "symmetry": "Bg", "relative_intensity": null, "raman_active": true, "kinetic_energy": "O 85%", "motion": "bends AsO₄ groups"}, {"frequency_cm-1": 401, "symmetry": "Bu (⊥ b)", "relative_intensity": 54, "raman_active": false, "kinetic_energy": "O 73%, As 24%", "motion": "bends AsO₄ groups"}, {"frequency_cm-1": 411, "symmetry": "Au (∥ b)", "relative_intensity": 6, "raman_active": false, "kinetic_energy": "O 87%", "motion": "bends AsO₄ groups"}, {"frequency_cm-1": 413, "symmetry": "Bg", "relative_intensity": null, "raman_active": true, "kinetic_energy": "O 79%, As 18%", "motion": "bends AsO₄ groups"}, {"frequency_cm-1": 418, "symmetry": "Bu (⊥ b)", "relative_intensity": 38, "raman_active": false, "kinetic_energy": "O 76%, As 20%", "motion": "bends AsO₄ groups"}, {"frequency_cm-1": 428, "symmetry": "Ag", "relative_intensity": null, "raman_active": true, "kinetic_energy": "O 85%", "motion": "bends AsO₄ groups"}, {"frequency_cm-1": 433, "symmetry": "Bg", "relative_intensity": null, "raman_active": true, "kinetic_energy": "O 85%", "motion": "bends AsO₄ groups"}, {"frequency_cm-1": 441, "symmetry": "Au (∥ b)", "relative_intensity": 0, "raman_active": false, "kinetic_energy": "O 83%", "motion": "bends AsO₄ groups"}, {"frequency_cm-1": 453, "symmetry": "Bu (⊥ b)", "relative_intensity": 22, "raman_active": false, "kinetic_energy": "O 91%", "motion": "bends AsO₄ groups"}, {"frequency_cm-1": 472, "symmetry": "Bu (⊥ b)", "relative_intensity": 28, "raman_active": false, "kinetic_energy": "O 89%", "motion": "bends AsO₄ groups"}, {"frequency_cm-1": 477, "symmetry": "Ag", "relative_intensity": null, "raman_active": true, "kinetic_energy": "O 89%", "motion": "bends AsO₄ groups"}, {"frequency_cm-1": 498, "symmetry": "Bg", "relative_intensity": null, "raman_active": true, "kinetic_energy": "O 92%", "motion": "bends AsO₄ groups"}, {"frequency_cm-1": 510, "symmetry": "Au (∥ b)", "relative_intensity": 13, "raman_active": false, "kinetic_energy": "O 86%", "motion": "bends AsO₄ groups"}, {"frequency_cm-1": 776, "symmetry": "Au (∥ b)", "relative_intensity": 42, "raman_active": false, "kinetic_energy": "O 82%, As 18%", "motion": "stretches As–O antisymmetrically"}, {"frequency_cm-1": 778, "symmetry": "Au (∥ b)", "relative_intensity": 49, "raman_active": false, "kinetic_energy": "O 83%, As 17%", "motion": "stretches As–O antisymmetrically"}, {"frequency_cm-1": 781, "symmetry": "Ag", "relative_intensity": null, "raman_active": true, "kinetic_energy": "O 84%, As 16%", "motion": "stretches As–O antisymmetrically"}, {"frequency_cm-1": 783, "symmetry": "Ag", "relative_intensity": null, "raman_active": true, "kinetic_energy": "O 79%, As 21%", "motion": "stretches As–O antisymmetrically"}, {"frequency_cm-1": 785, "symmetry": "Bu (⊥ b)", "relative_intensity": 66, "raman_active": false, "kinetic_energy": "O 84%, As 16%", "motion": "stretches As–O antisymmetrically"}, {"frequency_cm-1": 791, "symmetry": "Bu (⊥ b)", "relative_intensity": 100, "raman_active": false, "kinetic_energy": "O 80%, As 20%", "motion": "stretches As–O antisymmetrically"}, {"frequency_cm-1": 794, "symmetry": "Bg", "relative_intensity": null, "raman_active": true, "kinetic_energy": "O 83%, As 17%", "motion": "stretches As–O antisymmetrically"}, {"frequency_cm-1": 802, "symmetry": "Bg", "relative_intensity": null, "raman_active": true, "kinetic_energy": "O 94%", "motion": "stretches As–O"}, {"frequency_cm-1": 803, "symmetry": "Bu (⊥ b)", "relative_intensity": 4, "raman_active": false, "kinetic_energy": "O 90%", "motion": "stretches As–O"}, {"frequency_cm-1": 813, "symmetry": "Au (∥ b)", "relative_intensity": 37, "raman_active": false, "kinetic_energy": "O 81%, As 19%", "motion": "stretches As–O antisymmetrically"}, {"frequency_cm-1": 816, "symmetry": "Ag", "relative_intensity": null, "raman_active": true, "kinetic_energy": "O 91%", "motion": "stretches As–O"}, {"frequency_cm-1": 828, "symmetry": "Au (∥ b)", "relative_intensity": 2, "raman_active": false, "kinetic_energy": "O 95%", "motion": "stretches As–O"}, {"frequency_cm-1": 833, "symmetry": "Bu (⊥ b)", "relative_intensity": 53, "raman_active": false, "kinetic_energy": "O 88%", "motion": "stretches As–O"}, {"frequency_cm-1": 838, "symmetry": "Bg", "relative_intensity": null, "raman_active": true, "kinetic_energy": "O 82%, As 17%", "motion": "stretches As–O antisymmetrically"}, {"frequency_cm-1": 848, "symmetry": "Ag", "relative_intensity": null, "raman_active": true, "kinetic_energy": "O 90%", "motion": "stretches As–O"}, {"frequency_cm-1": 883, "symmetry": "Bg", "relative_intensity": null, "raman_active": true, "kinetic_energy": "O 83%, As 17%", "motion": "stretches As–O antisymmetrically"}]}, "ground_state": {"method": "r²SCAN+U", "program": "dft", "energy_above_hull_meV_per_atom": 0, "magnetic_order": "ferrimagnetic", "kind_of_order_is_decided_in_this_method": false}, "notes_on_the_results": {"notes": ["The Born charges, as means over directions and each element's atoms, are 2.44 for Mn, 3.43 for As and −1.77 for O. A line's dipole needn't follow from the mean Born charges, since their principal values run from −2.58 to −1.07 for O.", "The remaining notes are on the crystal's structure and ground state.", "The magnetic order is undecided, since the lowest states are too close to rank with confidence.", "The gap depends on the order: in r²SCAN+U and on the same k-points, another state, with opposed spins and no net moment, has a gap that is 0.21 eV wider."]}, "run_times": {"this_property": ["r²SCAN+U finite-difference Γ-point phonons with their ground state (26 atoms, 40 k-points, spin-polarised): 20 min on 16 vCPUs (AMD EPYC).", "r²SCAN+U single point with Berry-phase polarisation, 40 runs (26 atoms, 120 k-points, spin-polarised): 2.9 to 9.9 min each on 16 vCPUs, summing to 3.1 h.", "HSE06 single point (26 atoms, 18 k-points, spin-polarised): 53 s on 16 vCPUs (AMD EPYC).", "HSE06 DFPT permittivity and Born charges with their ground state (26 atoms, 18 k-points, spin-polarised): 20 min on 32 vCPUs (AMD EPYC).", "Together these used 66 vCPU-hours."]}}